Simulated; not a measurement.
{"formula": "SrMg3Si3", "space_group": "Cmcm", "property": "electric field gradients and quadrupole couplings", "method": {"name": "r²SCAN", "program": "dft", "known_error": "In our tests on 74 crystals, 83 quadrupole couplings of various elements lay typically 10% from the measured ones, and within 25% four times in five, though small ones can be far off."}, "notes": ["The gradients are for atoms at rest. Vzz is the tensor's principal value of largest size. A coupling is the size of eQVzz/h, for the isotope's tabulated quadrupole moment Q (Stone, IAEA, INDC(NDS)-0833, 2021). A site's number counts its element's sites in the structure's order."], "caution": "Some of these results are doubtful; see the notes after them.", "values": {"sites": {"Sr": {"Vzz_1e21_V_per_m2": -1.43, "asymmetry": 0.59, "isotope": "87Sr", "quadrupole_coupling_size_MHz": 10.5, "highest_NQR_line_MHz": 1.71}, "Mg1": {"Vzz_1e21_V_per_m2": 0.21, "asymmetry": 0.44, "Vzz_axis": "along a", "isotope": "25Mg", "quadrupole_coupling_size_MHz": 0.989, "highest_NQR_line_MHz": 0.286}, "Mg2": {"Vzz_1e21_V_per_m2": 0.06, "asymmetry": 0.3, "Vzz_axis": "along a", "isotope": "25Mg", "quadrupole_coupling_size_MHz": 0.282, "highest_NQR_line_MHz": 0.083}, "Mg3": {"Vzz_1e21_V_per_m2": -0.17, "asymmetry": 0.36, "Vzz_axis": "along b", "isotope": "25Mg", "quadrupole_coupling_size_MHz": 0.814, "highest_NQR_line_MHz": 0.238}, "Si1": {"Vzz_1e21_V_per_m2": -0.52, "asymmetry": 0.43}, "Si2": {"Vzz_1e21_V_per_m2": 2.46, "asymmetry": 0.55}, "Si3": {"Vzz_1e21_V_per_m2": 3.38, "asymmetry": 0.83}}}, "structure": {"cell": {"a": 4.543, "b": 30.3, "c": 4.476}, "sites": [["Sr", "4c", 0, 0.0561, 0.25], ["Mg", "4c", 0, 0.6458, 0.25], ["Mg", "4c", 0, 0.7496, 0.25], ["Mg", "4c", 0, 0.8538, 0.25], ["Si", "4c", 0, 0.1979, 0.25], ["Si", "4c", 0, 0.4048, 0.25], ["Si", "4c", 0, 0.483, 0.25]], "relaxed_in": "r²SCAN", "starting_structure": "a calculated one, made by putting other elements into a structure from the Materials Project or the Crystallography Open Database and relaxing it with the learned potential PET-OMat"}, "ground_state": {"method": "r²SCAN", "program": "dft", "energy_above_hull_meV_per_atom": 4, "magnetic_order": "none"}, "notes_on_the_results": {"notes": ["At Sr, Si1, Si2 and Si3, a coarser mesh of k-points may change the gradient by up to a quarter, or by 0.04 × 10²¹ V/m² where it is small.", "Where the asymmetry is near 1, Vzz's sign and axis say little."]}, "run_times": {"this_property": ["r²SCAN single point with electric field gradients, 2 runs (14 atoms): 10 s (288 k-points) and 14 s (630 k-points) on 16 vCPUs (AMD EPYC)."]}}